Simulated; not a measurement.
{"formula": "Al2SiO5", "space_group": "Pnnm", "property": "point defect", "of": {"defect": "interstitial H"}, "method": {"name": "HSE06 supercell at one k-point, with the atoms held where r²SCAN left them after a search in PBEsol, and corrected for its size", "program": "VASP 6.6.1, with our DFT code for the band gap and the permittivities, and pydefect 0.10.1 for the correction", "known_error": "Hydrogen's levels were 0.09 eV from measured ones on average in eight semiconductors, though in wide gaps it came out deep where a shallow state is also seen."}, "notes": ["Charges from +1 to −1 were calculated, in a supercell of 64 atoms whose images lie 9.6 Å apart. There, at one mean-value k-point, away from Γ, VASP relaxed eleven defect structures with PBEsol, and then, with r²SCAN, the best at each charge that the defect held. A relaxation stops, often at its first step in the second functional, once it is predicted to gain under 4 meV more in the first or 8 meV in the second, and that gain is counted. One that runs out of steps may have up to 50 meV left. The size correction (after Kumagai and Oba) uses a static permittivity of 5.4 to 8.6 by axis.", "Only its likeliest places were calculated, so a lower one may have been missed. Only the nearest neighbours are listed, so longer bonds may be left out.", "The remaining notes are on the crystal's structure and ground state.", "The gap in r²SCAN is typically 20 to 30% too narrow, by our tests."], "caution": "Some of these results are doubtful; see the notes after them.", "structure": {"cell": {"a": 7.791, "b": 7.897, "c": 5.558}, "sites": [["Al", "4e", 0, 0, 0.2418], ["Al", "4g", 0.1297, 0.3612, 0], ["Si", "4g", 0.2462, 0.7484, 0], ["O", "4g", 0.0773, 0.1371, 0], ["O", "4g", 0.1029, 0.5999, 0], ["O", "4g", 0.4247, 0.6376, 0], ["O", "8h", 0.2298, 0.8666, 0.2396]], "relaxed_in": "r²SCAN", "starting_structure": "a measured one from the Crystallography Open Database"}, "values": {"host_band_gap_eV": 6.83, "stable_charges": [1, -1], "transition_levels": [{"charges": "+1/-1", "above_valence_band_eV": 4.52, "below_conduction_band_eV": 2.3}]}, "ground_state": {"method": "r²SCAN", "program": "our DFT code", "energy_above_hull_meV_per_atom": 0, "magnetic_order": "none"}, "notes_on_the_results": {"notes": ["VASP then ran HSE06 on three of the defect's structures and on the perfect cell, with the atoms held. Those are the states that were stable in r²SCAN or might become so, and the hybrid hasn't tested any other charge. The valence-band top is the perfect cell's highest level, moved by r²SCAN's step from its k-point to the true top, and the gap of 6.8 eV is HSE06's by our DFT code.", "As the Fermi level rises through the gap, the defect's charge goes from +1 to −1. (+1/−1) lies 4.52 eV above the valence-band top and 2.30 eV below the conduction-band bottom. It takes more than one electron at once (negative U), and there the charge 0 lies 0.89 eV higher.", "Counting from the valence-band top, the study from r²SCAN's energies, in the same gap, has (+1/−1) at 4.47 eV.", "At a charge of +1, it has 1 O at 0.99 Å. At a charge of −1, it has 1 Si at 1.57 Å.", "HSE06 often makes so wide a gap too narrow, by a few tenths of an eV or, in the widest, by over 2 eV, so levels may lie further from one edge or both than is given, and one just inside the true gap may be missed.", "Another form of this crystal is 2 meV per atom lower, so this one may be unstable to a distortion that this supercell can't hold."]}, "run_times": {"this_property": ["Our DFT code, r²SCAN single point (32 atoms, 24 k-points): 11 s on 4 vCPUs (AMD EPYC).", "Our DFT code, HSE06 single point (32 atoms, 16 k-points): 43 s on 16 vCPUs (AMD EPYC).", "Our DFT code, r²SCAN single point with band energies (32 atoms, 54 k-points, bands at 4 k-points): 16 s on 4 vCPUs (AMD EPYC).", "Our DFT code, r²SCAN DFPT Γ-point phonons, permittivity and Born charges with their ground state (32 atoms, 24 k-points, further k-points of its own for the field's response): 50 s on 16 vCPUs (AMD EPYC).", "pydefect, finite-size charge corrections, 13 runs: 1 to 3 s each on 4 vCPUs (AMD EPYC), summing to 28 s.", "Its runs, timed or not, include those on the perfect crystal, and the semilocal search for the defect's structures."]}}